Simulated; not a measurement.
{"formula": "AlP", "space_group": "F-43m", "property": "sound speeds, the Debye temperature, and rough estimates of the thermal conductivity", "method": {"name": "Christoffel's equation for sound, starting from the crystal as relaxed in rev-vdW-DF2", "program": "VASP 6.6.1", "run_in": "rev-vdW-DF2", "by_quantity": ["Debye temperature, longitudinal speed of sound, transverse speed of sound: rev-vdW-DF2, from the elastic constants"], "in_general": "The elastic constants, from strained cells in the ground state's own method, give the speeds and the Debye temperature. Cahill's model gives the conductivity of a glass, and Slack's formula a rough one for the crystal, with no scattering calculated and the anharmonicity guessed from Poisson's ratio. In our test on 51 measured crystals, with r²SCAN's elastic constants, Slack's was typically off by a factor of 2.6, either way. The ground state's own program gives the stresses. Our own scripts fit the elastic constants to them, and apply the published formulas."}, "structure": {"cell": {"a": 5.492}, "sites": [["Al", "4a", 0, 0, 0], ["P", "4c", 0.25, 0.25, 0.25]], "relaxed_in": "rev-vdW-DF2", "starting_structure": "a measured one from the Crystallography Open Database"}, "values": {"longitudinal_sound_speed_of_a_polycrystal_in_km/s": 7.96, "shear_sound_speed_of_a_polycrystal_in_km/s": 4.5, "Debye_mean_of_the_sound_speeds_in_km/s": 4.97, "highest_sound_speed_in_any_direction_in_km/s": 8.46, "lowest_sound_speed_in_any_direction_in_km/s": 3.69, "acoustic_impedance_of_a_polycrystal_in_MRayl": 18.5, "Debye_temperature_from_the_elastic_constants_in_K": 538, "least_lattice_thermal_conductivity_at_300_K_by_Cahill's_model_in_W/(m_K)": 1.03, "lattice_thermal_conductivity_at_300_K_by_Slack's_formula_in_W/(m_K)": 33.5}, "notes_on_the_results": {"notes": ["Sound, from the elastic constants by VASP's rev-vdW-DF2: in a polycrystal 7.96 km/s lengthwise and 4.50 in shear, from a bulk modulus of 84.3 GPa, a shear modulus of 47.1 GPa and a density of 2.32 g/cm³. Its acoustic impedance is 18.5 MRayl.", "The three waves' speeds in km/s are 7.38, 5.14 and 5.14 along a. Over all directions they range from 3.69 to 8.46.", "Debye temperature: 538 K, from a mean speed of 4.97 km/s, which is over the single crystal's directions and weights the slowest waves most.", "Cahill's model gives 1.03 W/(m K) at 300 K for the conductivity that its lattice would have as a glass, which is roughly the least that it could have.", "Slack's formula gives 34 W/(m K) at 300 K, for 2 atoms in the primitive cell and a Grüneisen parameter of 1.57, which is only guessed from Poisson's ratio, 0.26. No scattering of phonons was calculated."]}, "run_times": {"this_calculation": ["The learned potential PET-OMat, finite-difference Hessian to precondition DFT's relaxation, 2 runs (2 atoms): 7 s each on 4 vCPUs (AMD EPYC).", "VASP, rev-vdW-DF2 relaxation in a fixed cell for the elastic constants, 2 runs (2 atoms, 432 k-points, 2 steps): 21 to 23 s each on 16 vCPUs (AMD EPYC).", "Together these used 13 vCPU-minutes."]}}